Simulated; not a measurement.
{"formula": "HfRu6Al5", "space_group": "Immm", "property": "electric field gradients and quadrupole couplings", "method": {"name": "r²SCAN", "program": "dft", "known_error": "In our tests on 74 crystals, 83 quadrupole couplings of various elements lay typically 10% from the measured ones, and within 25% four times in five, though small ones can be far off."}, "notes": ["The gradients are for atoms at rest. Vzz is the tensor's principal value of largest size. A coupling is the size of eQVzz/h, for the isotope's tabulated quadrupole moment Q (Stone, IAEA, INDC(NDS)-0833, 2021). A site's number counts its element's sites in the structure's order.", "Spin–orbit coupling is left out, which can move the gradients at and beside Hf. In our tests it moved some heavy elements' by next to nothing, and Bi's in Bi₂Se₃ by over half."], "caution": "Some of these results are doubtful; see the notes after them.", "structure": {"cell": {"a": 4.291, "b": 6.062, "c": 12.826}, "sites": [["Hf", "2a", 0, 0, 0], ["Ru", "4h", 0, 0.237, 0.5], ["Ru", "8l", 0, 0.2566, 0.1708], ["Al", "2d", 0.5, 0, 0.5], ["Al", "4i", 0, 0, 0.3312], ["Al", "4j", 0.5, 0, 0.1644]], "relaxed_in": "r²SCAN", "starting_structure": "a calculated one from the Alexandria database"}, "values": {"sites": {"Hf": {"Vzz_1e21_V_per_m2": -1.56, "asymmetry": 0.41, "isotope": "177Hf", "quadrupole_coupling_size_MHz": 127, "highest_NQR_line_MHz": 26.8}, "Ru1": {"Vzz_1e21_V_per_m2": null}, "Ru2": {"Vzz_1e21_V_per_m2": 0.58, "asymmetry": 0.08, "isotope": "101Ru", "quadrupole_coupling_size_MHz": 6.49, "highest_NQR_line_MHz": 1.95}, "Al1": {"Vzz_1e21_V_per_m2": -0.73, "asymmetry": 0.69, "Vzz_axis": "along b", "isotope": "27Al", "quadrupole_coupling_size_MHz": 2.57, "highest_NQR_line_MHz": 0.716}, "Al2": {"Vzz_1e21_V_per_m2": -0.17, "asymmetry": 0.25, "Vzz_axis": "along c", "isotope": "27Al", "quadrupole_coupling_size_MHz": 0.585, "highest_NQR_line_MHz": 0.173}, "Al3": {"Vzz_1e21_V_per_m2": 0.46, "asymmetry": 0.68, "Vzz_axis": "along b", "isotope": "27Al", "quadrupole_coupling_size_MHz": 1.62, "highest_NQR_line_MHz": 0.451}}}, "ground_state": {"method": "r²SCAN", "program": "dft", "energy_above_hull_meV_per_atom": 0, "magnetic_order": "none"}, "notes_on_the_results": {"notes": ["In 10²¹ V/m², Vzz comes out as +0.79 (asymmetry 0.71) at Ru1. That isn't given as a value, since it changes much with the k-points.", "At Al2, a coarser mesh of k-points changes the gradient by 8%.", "By Löwdin's projections, Al1's p orbital along the axis of Vzz holds 0.77 electrons, and the two across it 0.70 each on average; Al2's p orbital along the axis of Vzz holds 0.73 electrons, and the two across it 0.72 each on average; Al3's p orbital along the axis of Vzz holds 0.70 electrons, and the two across it 0.74 each on average. These counts move charge from anions to cations, so they compare only between sites with like neighbours, and to about 0.03 electron. In our tests an imbalance of under 0.2 electron followed the gradient poorly.", "At Hf and Ru2, a coarser mesh of k-points may change the gradient by up to a quarter, or by 0.04 × 10²¹ V/m² where it is small."]}, "run_times": {"this_property": ["r²SCAN single point with electric field gradients (12 atoms, 1,125 k-points): 14 s on 16 vCPUs (AMD EPYC).", "r²SCAN single point with electric field gradients (12 atoms, 540 k-points): 22 s on 4 vCPUs (AMD EPYC).", "r²SCAN single point (12 atoms, 540 k-points): 32 s on 4 vCPUs (AMD EPYC).", "Together these used 7.3 vCPU-minutes."]}}